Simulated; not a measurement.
{"formula": "Y2Ni4AuGe3", "space_group": "P-4m2", "property": "Mössbauer parameters", "of": {"nucleus": "197Au"}, "method": {"name": "r²SCAN", "program": "dft", "known_error": "Those of linear gold(I) were 11 to 38% too small, and those of square-planar gold(III) up to 1.9 mm/s off, most of all where the measured one is near zero."}, "notes": ["Spin–orbit coupling is left out, which can move the gradients at and beside Au. In our tests it moved some heavy elements' by next to nothing, and Bi's in Bi₂Se₃ by over half.", "The line was fitted to shifts from −1.47 to +2.45 mm/s, so one outside that range may be further off."], "structure": {"cell": {"a": 4.065, "c": 9.823}, "sites": [["Y", "2g", 0, 0.5, 0.2461], ["Ni", "1a", 0, 0, 0], ["Ni", "1b", 0.5, 0.5, 0], ["Ni", "2g", 0, 0.5, 0.6438], ["Au", "1c", 0.5, 0.5, 0.5], ["Ge", "1d", 0, 0, 0.5], ["Ge", "2g", 0, 0.5, 0.8761]], "relaxed_in": "r²SCAN", "starting_structure": "a calculated one from the Alexandria database"}, "values": {"sites": {"Au": {"isomer_shift_mm_per_s": null, "quadrupole_splitting_mm_per_s": 0.03, "Vzz_1e21_V_per_m2": 0.29, "asymmetry": 0, "Vzz_axis": "along c"}}}, "ground_state": {"method": "r²SCAN", "program": "dft", "energy_above_hull_meV_per_atom": 79, "magnetic_order": "none"}, "notes_on_the_results": {"notes": ["The parameters are for atoms at rest. Velocities are for the γ ray of 77.3 keV. The splitting has the sign of eQVzz, for the ground level's tabulated quadrupole moment Q of +547 mb (Stone, IAEA, INDC(NDS)-0833, 2021).", "At Au the isomer shift comes out as +4.01 mm/s.", "By Löwdin's projections in the DFT code, Au's d orbitals hold 9.60 electrons, and dxy + dx²−y² − (dxz + dyz)/2 − dz² is 0.00, with z along the axis of Vzz. These counts move charge from anions to cations, so they compare only between sites with like neighbours, and to about 0.03 electron. A positive imbalance makes Vzz more positive, but uneven p orbitals, which aren't counted, often outweigh it.", "The isomer shift is against a source in Pt, from the density at the nucleus by a straight line that is fitted to the measured shifts of 12 sites. It misses those by nearly a fifth of their range, so the shift isn't given as a value."]}, "run_times": {"this_property": ["r²SCAN single point with electric field gradients (10 atoms, 2,352 k-points): 3.4 min on 4 vCPUs (Intel Xeon).", "r²SCAN single point with electric field gradients on a coarser k-mesh as a check (10 atoms, 1,152 k-points): 67 s on 4 vCPUs (Intel Xeon).", "r²SCAN single point (10 atoms, 576 k-points): 1.8 min on 4 vCPUs (Intel Xeon).", "Together these used 25 vCPU-minutes."]}}